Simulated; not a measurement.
{"title": "On fluorinated α-Al₂O₃(0001), with 10.2 F per nm², Al(CH₃)₃ hands one CH₃ to one Al atom that has 1 already, and leaves with one of the surface's halogen atoms", "sort": "barrier of a ligand exchange", "process": "A model of a step in thermal atomic layer etching. Materials and reagents are varied systematically, so this pair needn't be a known or workable etch.", "equation": "F* + Al(CH₃)₃ → CH₃* + AlF(CH₃)₂", "notation": "A star marks what is bound to the surface. Each gas is the one written molecule, though some would condense or form dimers, as those of Al and Ga do strongly.", "surface": "fluorinated α-Al₂O₃(0001), with 10.2 F per nm². The reacting atom is one of the top Al atoms, chosen for its bonds to F. Before any exchange it has 2 O and 2 F as neighbours, of which 1 F is terminal. Only paths that hand the ligand to that atom were searched. It already carries 1 CH₃ in place of as many of the surface's F, in the lowest form that a search with the potential and DFT's relaxations found.", "series": [{"series": "On fluorides and fluorinated surfaces, Al(CH₃)₃ hands one CH₃ to a metal atom that has 1 already, and leaves with one of the surface's halogen atoms", "what_changes": "the surface", "here": "fluorinated α-Al₂O₃(0001), with 10.2 F per nm²"}, {"series": "On fluorinated α-Al₂O₃(0001), with 10.2 F per nm², Al(CH₃)₃ hands one CH₃ after another to one Al atom", "what_changes": "the number that the atom has already", "here": 1}], "method": {"slab": "The slab was cut from the bulk crystal, with 4 Al–O₃–Al layers, of which the lowest is held. Some of the top layer's O were each exchanged for two F, at places that were sought with the learned potential PET-MAD and ranked in r²SCAN+rVV10. Its back has the same ending, which is held too. For this record DFT relaxed all but the 42 held atoms of the slab's 157 (Al₅₆CH₃O₇₀F₂₇), in a periodic cell of 12.58 by 12.58 Å at 120° (1.37 nm²) that is 27.5 Å high.", "dft": "Plane-wave PAW DFT, with a cutoff of 570 eV (around which the plane waves fade out), the Γ point alone, Gaussian smearing of 0.02 eV and a dipole correction. Each gas is one molecule in a box, at the same cutoff. Structures were converged on r²SCAN+rVV10's own forces, to 0.03 eV/Å unless a doubt says otherwise, by our optimiser, in which a learned potential only chooses the next point. Each energy is then a single point with a search for lower electronic states, magnetic ones included. The values in HSE06-D3(BJ), rev-vdW-DF2, RPBE and ωB97M-V are such single points on r²SCAN+rVV10's structures, and not those methods' own minima or saddles. RPBE has no dispersion term, so can put a state that dispersion binds, as it does a large adsorbed molecule, far too high.", "search": "Paths were searched with the potential PET-MAD (PET-MAD-S 1.6, learned from r²SCAN without spin), with D3(BJ) added. From 48 choices of reacting atoms it relaxed 326 poses with the bonds half made, tried to climb from 58 of them to saddles, and drove the bonds from 30 other starts, and found 21 paths, repeats included. The choices were of these sorts: Al goes to a terminal F that isn't bonded to that Al atom; Al goes to a bridging F that isn't bonded to that Al atom. 2 of the lowest paths were then tried in the DFT run that was kept. The record gives one that runs downhill from the gas if there is one, and otherwise the lowest, preferring those without side reactions. Each saddle has a negative curvature in DFT, and was followed down on both sides. A lower path, or another reaction altogether, may exist. Any barrier between the gas and the path's start wasn't searched for in DFT. Where a path's products lie above its saddle, it was ranked mostly by their energy in the potential. The potential also searched for deeper bound states, from about 30 starts in which the ligand had already passed.", "zero_point_terms": "They are harmonic, from the vibrations of 17 atoms at and around the reacting bonds, with all the others held. None is given for a value whose free molecule isn't wholly among those atoms.", "warnings": "The optimiser's points go through the program's interface for dynamics, which can warn of a trajectory's energy whenever the search jumps to an unrelated structure. A real change of electronic state at a given structure shows against its single point, and is then listed as a doubt."}, "known_errors": ["This sort missed our check against the temperatures at which chlorosilanes begin to exchange Cl for F on fluoride powders, which tests only an order. Over 14 cases, the path's highest point over the free reagent in r²SCAN+rVV10 put 16 of 22 like pairs (73%) in the measured order, where the mark was 75% and chance gives 50%. No other reagent or sort of surface was tested. Si(CH₃)₄, which doesn't react, lay above SiCl₄ on 5 of the 5 fluorides that have both values, where the mark was 5 of 6. No single step's measured barrier was found.", "A search with twice the effort and another seed led DFT to a highest saddle or a product over 0.1 eV lower in 8 of 28 repeated cases (by up to 1.19 eV), and to another sort of outcome in 3. On bare oxides alone, it found a lower one in 4 of 7. A finer k-mesh changed 14 cases' energies by 0.003 eV on average (0.4% of their mean size), and by at most 0.01.", "Molecules and crystals passed our check of the changes between like cases, against measured or tabulated enthalpies, which include the vibrations that these energies lack. r²SCAN+rVV10's mean errors, with their shares of the enthalpies' mean size, were 0.17 eV (5%) for 19 sublimations of halides, 0.10 eV (9%) for 13 gaseous dimers and adducts, 0.31 eV (33%) for 9 gas reactions that each exchange two to four F for Cl (half of it from InF₃ alone) and 0.33 eV (35%) for 4 reactions that form gaseous acetylacetonates. In the first two groups its values mostly lie above the enthalpies. On r²SCAN+rVV10's structures the four shares were 4, 8, 50 and 52% in HSE06-D3(BJ); 11, 10, 39 and 46% in rev-vdW-DF2; 43, 42, 41 and 53% in RPBE; 4, 5, 35 and 24% in ωB97M-V.", "Energies are electronic ones, extrapolated to no smearing, with no zero-point, thermal or entropy terms and no spin–orbit coupling. They hold for this slab and coverage, and the slab's size wasn't varied for this case."], "doubts": ["Some of these results are doubtful; see the notes after them."], "reacting_bonds": {"site_and_mechanism": "Al goes to a terminal F that isn't bonded to that Al atom", "bonds_to_form": ["C163–Al144", "Al158–F151"], "bonds_to_break": ["Al158–C163"], "bonds_free_to_break_or_stay": ["F151–Al146"]}, "outcome": "One saddle was found on the path. After that the atoms had to be dragged into the product's bonding, and fell out of it when they were let go, so the path's end is no minimum. This path's largest rise is from intermediate 1 to the products apart. Off this path, a larger rise is the leaving molecule's desorption (with any later settling of the surface), after the exchange, from the most strongly bound state that a separate search found.", "values": [{"quantity": "barrier, for a part of the step", "definition": "The energy of the saddle less that of intermediate 1.", "eV": {"r²SCAN+rVV10": 0.83, "HSE06-D3(BJ)": 0.88, "rev-vdW-DF2": 0.87, "RPBE": 1.18, "ωB97M-V": 0.78}, "agreement": "The slab's 4 methods with dispersion span 0.10 eV, or 12% of r²SCAN+rVV10's value.", "zero_point_term_to_add_eV": {"r²SCAN+rVV10": 0.01}}, {"quantity": "saddle's energy from the gas, for a part of the step", "definition": "The energy of the saddle less that of the reactants apart. It's negative where the saddle lies below the gas's level.", "eV": {"r²SCAN+rVV10": -0.57, "HSE06-D3(BJ)": -0.51, "rev-vdW-DF2": -0.27, "RPBE": 0.9, "ωB97M-V": -0.57}, "agreement": "The slab's 4 methods with dispersion agree on the sign, and span 0.30 eV, or 53% of r²SCAN+rVV10's value. RPBE, without dispersion, has the opposite sign to r²SCAN+rVV10."}, {"quantity": "largest rise", "definition": "Each method's own largest rise from one state to a later one, between the reactants and the products, among the path's states that it calculated. In r²SCAN+rVV10 it's from intermediate 1 to the products apart.", "eV": {"r²SCAN+rVV10": 1.01, "HSE06-D3(BJ)": 0.96, "rev-vdW-DF2": 0.87, "RPBE": 1.18, "ωB97M-V": 0.92}, "agreement": "The slab's 4 methods with dispersion span 0.14 eV, or 14% of r²SCAN+rVV10's value."}, {"quantity": "adsorption energy", "definition": "The energy of intermediate 1 less that of the reactants apart. It's negative where the gas binds. That state is a chemically bound adduct, with Al158–F151 formed. Only places near the reacting sites were searched.", "eV": {"r²SCAN+rVV10": -1.4, "HSE06-D3(BJ)": -1.39, "rev-vdW-DF2": -1.14, "RPBE": -0.27, "ωB97M-V": -1.35}, "agreement": "The slab's 4 methods with dispersion agree on the sign, and span 0.26 eV, or 19% of r²SCAN+rVV10's value. RPBE, without dispersion, has the same sign as r²SCAN+rVV10."}, {"quantity": "reaction energy", "definition": "The energy of the products apart less that of the reactants apart. It's negative where the step releases energy. The surface after was relaxed from this path's end, and may not be in its lowest form.", "eV": {"r²SCAN+rVV10": -0.39, "HSE06-D3(BJ)": -0.43, "rev-vdW-DF2": -0.44, "RPBE": -0.34, "ωB97M-V": -0.43}, "agreement": "The slab's 4 methods with dispersion agree on the sign, and span 0.05 eV, or 13% of r²SCAN+rVV10's value. RPBE, without dispersion, has the same sign as r²SCAN+rVV10."}, {"quantity": "energy of the deepest bound state that a separate search found", "definition": "From the reactants apart. The potential proposed it, and DFT relaxed it. The way into it wasn't calculated. In it the exchange is done, and the molecule that is to leave is still adsorbed. It has the bonds Al146–C163 1.92, Al147–F151 1.82, F151–Al158 1.83, F153–Al158 1.88, Al158–C159 1.93 and Al158–C167 1.93 Å.", "eV": {"r²SCAN+rVV10": -2.35, "HSE06-D3(BJ)": -2.34, "rev-vdW-DF2": -2.11, "RPBE": -1.28, "ωB97M-V": -2.34}, "agreement": "The slab's 4 methods with dispersion agree on the sign, and span 0.24 eV, or 10% of r²SCAN+rVV10's value. RPBE, without dispersion, has the same sign as r²SCAN+rVV10."}, {"quantity": "rise from that state", "definition": "The energy of the leaving gas and the surface after the step, less that state's. It is the leaving molecule's desorption (with any later settling of the surface), after the exchange, from the most strongly bound state that a separate search found. It matters only if the molecule reaches that state. The other values count from the path's own states.", "eV": {"r²SCAN+rVV10": 1.96, "HSE06-D3(BJ)": 1.91, "rev-vdW-DF2": 1.67, "RPBE": 0.94, "ωB97M-V": 1.9}, "agreement": "The slab's 4 methods with dispersion span 0.29 eV, or 15% of r²SCAN+rVV10's value."}], "notes": ["Once the gas had left, the ligand moved to another atom, from Al144 to Al146.", "Where two minima follow each other on the path, the saddle between them wasn't located. They can differ in conformation or in bonding.", "The potential also found a route to the products apart with no saddle, whose top it puts at -0.6 eV, so the gas may be able to leave without crossing this one.", "The bond Al158–F151 is already made at the path's start, so the reagent is chemically bound there, and any barrier to that bond's forming is unknown.", "The first search's path had its top at -0.07 eV from the reactants apart in r²SCAN+rVV10, and a saddle at which none of the step's bonds was clearly changing. So the search was repeated from another seed. This record gives the second path. The first's reaction energy is -0.39 eV.", "No rate is given, since the barrier or the vibrations that were calculated don't support one."], "states": {"about": "All of these are r²SCAN+rVV10's, unless a key names another method. An atom's number is its place in the cell, and a bonded neighbour is any atom within about 1.3 times the sum of the covalent radii, which at a saddle can be a mere contact. Energies count from the surface before the step, with any arriving gas far away. An imaginary wavenumber is from DFT's curvature along a direction that the optimiser's model gave, so its size is a lower limit. Stiff vibrations are the harmonic ones above 1300 cm⁻¹, of the atoms around the reacting bonds alone. A slab's gap and edges are those of the whole thin slab at its k-points, surface states and underside included, so they aren't the material's own. Where a molecule has no bound empty level, its LUMO is a state of its box. The dipole is the whole cell's, and is positive where its positive end is on top. A bond is called parted once it's over a fifth longer than at first, so its atoms can still be bonded neighbours.", "in_order": [{"state": "the surface before the step", "is": "a minimum", "lengths_Å": {"F151–Al146": 1.63}, "bonded_neighbours_Å": {"Al144": "O130 1.77, O125 1.78, C154 1.91, F137 1.93", "Al146": "F151 1.63, F138 1.86, O131 1.75, O126 1.75", "F151": "Al146 1.63"}, "bader_charges_e": {"Al144": 2.51, "Al146": 2.6, "F151": -0.87}, "gap_eV": {"r²SCAN+rVV10": 5.51, "HSE06-D3(BJ)": 6.4}, "band_edges_from_the_vacuum_eV": {"r²SCAN+rVV10": {"highest_filled": -8.81, "lowest_empty": -3.3}, "HSE06-D3(BJ)": {"highest_filled": -9.52, "lowest_empty": -3.12}}, "dipole_e_Å": 0.31}, {"state": "the arriving gas", "is": "a molecule of AlC₃H₉", "lengths_Å": {"Al158–C163": 1.95}, "stiff_vibrations_per_cm": [1442, 1447, 3005, 3070, 3099], "bonded_neighbours_Å": {"Al158": "C159 1.95, C163 1.95, C167 1.95", "C163": "H165 1.09, H164 1.09, H166 1.10, Al158 1.95"}, "bader_charges_e": {"Al158": 2.35, "C163": -0.75}, "homo_lumo_gap_eV": {"r²SCAN+rVV10": 5.76, "HSE06-D3(BJ)": 6.42}}, {"state": "the path's start", "is": "a minimum", "energy_eV": -1.4, "lengths_Å": {"C163–Al144": 5.82, "Al158–F151": 1.83, "Al158–C163": 1.93, "F151–Al146": 1.77}, "other_bonds_since_the_reactants": "Al146–C159 formed, and F138–Al146 parted"}, {"state": "intermediate 1", "is": "a minimum", "energy_eV": -1.4, "lengths_Å": {"C163–Al144": 5.92, "Al158–F151": 1.83, "Al158–C163": 1.93, "F151–Al146": 1.77}, "stiff_vibrations_per_cm": [1438, 1445, 3016, 3083, 3090], "bonded_neighbours_Å": {"Al144": "O125 1.76, O130 1.77, C154 1.92, F137 1.93", "Al146": "O131 1.77, O126 1.77, F151 1.77, F138 2.42, C159 2.05", "F151": "Al146 1.77, Al158 1.83", "Al158": "F151 1.83, C163 1.93, C167 1.93, C159 2.20", "C163": "H165 1.09, H166 1.09, H164 1.09, Al158 1.93"}, "bader_charges_e": {"Al144": 2.52, "Al146": 2.57, "F151": -0.93, "Al158": 2.42, "C163": -0.78}, "gap_eV": {"r²SCAN+rVV10": 4.84, "HSE06-D3(BJ)": 5.69}, "dipole_e_Å": 1.08, "other_bonds_since_the_reactants": "Al146–C159 formed, and F138–Al146 parted"}, {"state": "the saddle", "is": "a saddle", "energy_eV": -0.57, "lengths_Å": {"C163–Al144": 2.6, "Al158–F151": 1.89, "Al158–C163": 2.0, "F151–Al146": 1.73}, "angles_deg": {"Al158–C163–Al144": 154, "C163–Al158–F151": 95, "Al146–F151–Al158": 109}, "imaginary_wavenumber_per_cm": 128, "stiff_vibrations_per_cm": [1435, 1467, 2961, 3104, 3159], "bonded_neighbours_Å": {"Al144": "O125 1.80, O130 1.80, C154 1.94, F137 2.20", "Al146": "F151 1.73, F138 1.85, O131 1.75, O126 1.75", "F151": "Al146 1.73, Al158 1.89", "Al158": "F151 1.89, C167 1.94, C159 1.99, C163 2.00", "C163": "H165 1.09, H164 1.09, H166 1.10, Al158 2.00"}, "bader_charges_e": {"Al144": 2.49, "Al146": 2.6, "F151": -0.93, "Al158": 2.42, "C163": -0.74}, "gap_eV": {"r²SCAN+rVV10": 4.48, "HSE06-D3(BJ)": 5.27}, "dipole_e_Å": 0.81}, {"state": "intermediate 2", "is": "a minimum", "energy_eV": -0.88, "lengths_Å": {"C163–Al144": 2.26, "Al158–F151": 1.94, "Al158–C163": 2.06, "F151–Al146": 1.69}, "other_bonds_since_the_reactants": "F137–Al144 parted"}, {"state": "the path's end", "is": "no minimum, but the point to which the atoms were dragged", "energy_eV": -0.59, "lengths_Å": {"C163–Al144": 2.03, "Al158–F151": 1.85, "Al158–C163": 2.67, "F151–Al146": 1.72}, "other_bonds_since_the_reactants": "F137–Al144 parted"}, {"state": "the surface after the step", "is": "a minimum", "lengths_Å": {"C163–Al144": 4.84}, "stiff_vibrations_per_cm": [1441, 1444, 3015, 3092, 3093], "bonded_neighbours_Å": {"Al144": "O130 1.77, O125 1.77, C154 1.91, F137 1.93", "Al146": "O131 1.77, O126 1.77, C163 1.91, F138 1.92", "C163": "H165 1.09, H164 1.09, H166 1.09, Al146 1.91"}, "bader_charges_e": {"Al144": 2.51, "Al146": 2.51, "C163": -0.8}, "gap_eV": {"r²SCAN+rVV10": 5.64, "HSE06-D3(BJ)": 6.53}, "band_edges_from_the_vacuum_eV": {"r²SCAN+rVV10": {"highest_filled": -8.55, "lowest_empty": -2.91}, "HSE06-D3(BJ)": {"highest_filled": -9.24, "lowest_empty": -2.71}}, "dipole_e_Å": 0.62, "other_bonds_since_the_reactants": "Al146–C163 formed"}, {"state": "the leaving gas", "is": "a molecule of AlC₂H₆F", "lengths_Å": {"Al158–F151": 1.66}, "bonded_neighbours_Å": {"F151": "Al158 1.66", "Al158": "F151 1.66, C167 1.94, C159 1.94"}, "bader_charges_e": {"F151": -0.89, "Al158": 2.41}, "homo_lumo_gap_eV": {"r²SCAN+rVV10": 6.15, "HSE06-D3(BJ)": 6.68}}]}, "structures": {"about": "Positions in Å of the reacting groups and the atoms that hold them, with the vacuum along +z. The minima and saddles are r²SCAN+rVV10's. The slab is periodic in its plane, so two bonded atoms may be printed a cell apart.", "the path's start": "O125 6.86 0.44 14.74; O126 7.76 -4.27 14.78; O130 4.07 -0.03 14.75; O131 4.98 -4.71 14.80; F137 5.05 2.58 14.79; F138 5.97 -2.01 14.64; Al144 5.36 0.85 15.58; Al146 6.32 -4.11 15.79; F151 6.13 -2.71 16.87; C154 5.31 1.13 17.47; Al158 6.43 -3.50 18.49; C159 6.53 -5.40 17.37; H160 5.75 -6.11 17.08; H161 7.50 -5.87 17.16; H162 6.46 -5.53 18.46; C163 4.77 -3.43 19.48; H164 4.77 -4.09 20.34; H165 4.57 -2.42 19.85; H166 3.91 -3.71 18.86; C167 8.25 -3.09 19.01; H168 8.99 -3.52 18.32; H169 8.42 -2.01 19.03; H170 8.49 -3.47 20.00", "the saddle": "O125 6.85 0.40 14.78; O126 7.75 -4.28 14.69; O130 4.09 -0.02 14.79; O131 5.00 -4.70 14.75; F137 5.06 2.64 14.65; F138 5.93 -2.14 14.83; Al144 5.39 0.77 15.76; Al146 6.29 -3.81 15.54; F151 7.08 -3.28 16.98; C154 5.38 2.00 17.26; Al158 5.78 -2.90 18.30; C159 4.55 -4.32 17.62; H160 3.79 -4.10 16.87; H161 4.92 -5.34 17.45; H162 3.98 -4.42 18.56; C163 5.34 -1.10 17.57; H164 4.52 -1.22 16.85; H165 5.05 -0.37 18.33; H166 6.29 -0.79 17.11; C167 6.59 -3.11 20.04; H168 6.95 -4.12 20.21; H169 7.43 -2.43 20.18; H170 5.88 -2.89 20.85", "the surface after the step": "O125 6.85 0.42 14.73; O126 7.75 -4.25 14.73; O130 4.07 -0.03 14.76; O131 4.97 -4.70 14.76; F137 5.05 2.58 14.79; F138 5.94 -2.09 14.78; Al144 5.36 0.86 15.58; Al146 6.26 -3.81 15.58; C154 5.33 1.16 17.47; C163 6.24 -3.51 17.47; H164 5.27 -3.12 17.81; H165 6.42 -4.43 18.03; H166 7.01 -2.80 17.78", "the deeper bound state": "O125 6.86 0.42 14.73; O126 7.75 -4.25 14.73; O130 4.07 -0.03 14.76; O131 4.97 -4.70 14.76; F137 5.05 2.57 14.77; F138 5.94 -2.09 14.79; Al144 5.36 0.86 15.57; Al146 6.26 -3.81 15.57; Al147 4.48 5.41 15.61; F151 4.66 4.18 16.94; F153 4.33 6.46 17.03; C154 5.35 1.09 17.48; Al158 4.51 5.23 18.43; C159 2.76 4.99 19.21; H160 2.36 5.93 19.60; H161 2.03 4.61 18.48; H162 2.77 4.28 20.04; C163 6.24 -3.51 17.46; H164 6.35 -4.45 18.02; H165 7.05 -2.85 17.78; H166 5.30 -3.06 17.79; C167 6.25 5.47 19.23; H168 7.05 5.46 18.50; H169 6.31 6.43 19.77; H170 6.47 4.69 19.96"}, "notes_on_the_results": {"doubts": ["At the saddle none of the step's own bonds is clearly forming or breaking: each is either well beyond a bond's length or little changed by the unstable mode, in which H162 moves most. So it's either a very loose saddle or that of another motion on the way, such as a group's turning. Values that rest on it are this path's, and a better path may lie lower."]}, "run_times": ["search for low forms with the learned potential PET-MAD and D3(BJ), 2 runs (157 to 160 atoms): 1,533 to 2,343 s each on 16 vCPUs (AMD EPYC, Intel Xeon).", "r²SCAN+rVV10 relaxation, with the learned potential PET-MAD choosing the steps, 23 runs (154 to 170 atoms): 71 to 566 s each on 16 vCPUs (AMD EPYC, Intel Xeon, Intel Xeon 6975P-C).", "r²SCAN+rVV10 single point, with a search for lower electronic states, 30 runs (154 to 170 atoms): 63 to 236 s each on 16 vCPUs (AMD EPYC, AMD EPYC 9755, Intel Xeon, Intel Xeon 6975P-C).", "search for a molecule's low forms with the learned potential OrbMol-v2, 2 runs (10 to 13 atoms): 18 s each on 8 vCPUs (AMD EPYC).", "search for the step's paths with the learned potential PET-MAD and D3(BJ), 2 runs (170 atoms): 9,423 to 9,602 s each on 16 vCPUs (AMD EPYC, Intel Xeon).", "r²SCAN+rVV10 relaxation of a molecule in the DFT code, with the learned potential PET-MAD choosing the steps, 4 runs (10 to 13 atoms): 21 to 64 s each on 8 vCPUs (AMD EPYC, Intel Xeon).", "r²SCAN+rVV10 single point of a molecule in the DFT code, with a search for lower electronic states, 6 runs (10 to 13 atoms): 26 to 79 s each on 8 vCPUs (AMD EPYC, AMD EPYC 9755, Intel Xeon).", "r²SCAN+rVV10 search for saddles and their ends in the DFT code, with the learned potential PET-MAD choosing the steps, 2 runs (170 atoms): 4,830 to 8,818 s each on 16 vCPUs (Intel Xeon).", "rev-vdW-DF2 single point of a molecule in the DFT code, with a search for lower electronic states, 5 runs (10 to 13 atoms): 19 to 36 s each on 8 vCPUs (AMD EPYC, AMD EPYC 9755).", "RPBE single point of a molecule in the DFT code, with a search for lower electronic states, 5 runs (10 to 13 atoms): 11 to 34 s each on 8 vCPUs (AMD EPYC, AMD EPYC 9755, Intel Xeon).", "HSE06-D3(BJ) single point of a molecule in the DFT code, with a search for lower electronic states, 5 runs (10 to 13 atoms): 29 to 86 s each on 8 vCPUs (AMD EPYC, AMD EPYC 9755, Intel Xeon).", "ωB97M-V single point of a molecule in the DFT code, with a search for lower electronic states, 3 runs (10 to 13 atoms): 91 to 118 s each on 8 vCPUs (AMD EPYC, AMD EPYC 9755, Intel Xeon).", "rev-vdW-DF2 single point, with a search for lower electronic states, 6 runs (154 to 170 atoms): 44 to 74 s each on 16 vCPUs (AMD EPYC, Intel Xeon).", "RPBE single point, with a search for lower electronic states, 6 runs (154 to 170 atoms): 31 to 56 s each on 16 vCPUs (AMD EPYC, AMD EPYC 9755).", "HSE06-D3(BJ) single point, with a search for lower electronic states, 3 runs (157 to 170 atoms): 15 to 19 s each on one H100.", "ωB97M-V single point, with a search for lower electronic states, 3 runs (157 to 170 atoms): 31 to 34 s each on one H100.", "rev-vdW-DF2 single points on 4 structures in the DFT code, with a search for lower electronic states (170 atoms): 556 s on 16 vCPUs (Intel Xeon).", "RPBE single points on 4 structures in the DFT code, with a search for lower electronic states (170 atoms): 241 s on 16 vCPUs (AMD EPYC).", "HSE06-D3(BJ) single points on 4 structures in the DFT code, with a search for lower electronic states (170 atoms): 62 s on one H100.", "ωB97M-V single points on 4 structures in the DFT code, with a search for lower electronic states (170 atoms): 130 s on one H100.", "r²SCAN+rVV10 force constants by finite differences in the DFT code, 9 runs (157 to 170 atoms): 482 to 2,664 s each on 16 vCPUs (AMD EPYC, AMD EPYC 9755, Intel Xeon, Intel Xeon Platinum 8259CL).", "r²SCAN+rVV10 force constants by finite differences in the DFT code, 4 runs (10 to 13 atoms): 168 to 297 s each on 8 vCPUs (AMD EPYC, Intel Xeon, Intel Xeon 6975P-C).", "rev-vdW-DF2 single points on 3 structures in the DFT code, with a search for lower electronic states (170 atoms): 141 s on 16 vCPUs (AMD EPYC).", "RPBE single points on 3 structures in the DFT code, with a search for lower electronic states (170 atoms): 157 s on 16 vCPUs (Intel Xeon).", "HSE06-D3(BJ) single points on 3 structures in the DFT code, with a search for lower electronic states (170 atoms): 53 s on one H100.", "ωB97M-V single points on 3 structures in the DFT code, with a search for lower electronic states (170 atoms): 99 s on one H100.", "search for bound states with the learned potential PET-MAD and D3(BJ) (170 atoms): 524 s on 16 vCPUs (AMD EPYC).", "HSE06-D3(BJ) single point, with a search for lower electronic states, 3 runs (154 to 160 atoms): 15 to 18 s each on one H200.", "ωB97M-V single point, with a search for lower electronic states, 3 runs (154 to 160 atoms): 31 to 42 s each on one H200.", "r²SCAN+rVV10 relaxation of a molecule in the DFT code, with the learned potential OrbMol-v2 choosing the steps, 2 runs (10 to 13 atoms): 20 to 28 s each on 16 vCPUs (AMD EPYC).", "a run of the DFT code that needed more memory, 2 runs (10 to 13 atoms): 31 to 49 s each on 8 vCPUs (AMD EPYC).", "ωB97M-V single point of a molecule in the DFT code, with a search for lower electronic states, 2 runs (10 to 13 atoms): 19 s each on one H200."]}